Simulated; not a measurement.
{"formula": "MoOF2", "space_group": "Immm", "property": "magnetic ground state among collinear orders", "method": {"name": "r²SCAN+U+rVV10 (U = 2.7 eV on Mo)", "program": "dft", "known_error": "On oxides and halides with a U in our tests, it told rightly whether a magnet has a net moment or is an antiferromagnet in 158 of 184, missed measured ordered moments by 0.3 μB on average, and gave an order to 10 of 11 that really have none. Its competing phases and elements may have used any of our builds. Put on one zero, their energies agreed within 0.13 meV per atom in nine of ten, but about one magnetic run in fifty ended in another state."}, "notes": ["The moments are spins alone, and a site's is that within a sphere whose radius is about 0.4 of its atom's shortest bond. That holds only a third to three quarters of a 4d or 5d ion's spin."], "caution": "Some of these results are doubtful; see the notes after them.", "values": {"magnetic_order": "antiferromagnetic", "kind_of_order_is_decided_in_this_method": false, "net_moment_μB_per_formula_unit": 0.0, "site_moments_μB": {"Mo": [1.13, -1.13], "O": [0.2, -0.2], "F": [0.04, -0.04]}, "list_of_orders": [{"order": "the ground state's order (spins opposed in none of the Mo–Mo pairs at 3.28 Å, none at 3.77 Å and all at 4.88 Å)", "energy_meV_per_magnetic_atom": -20}, {"order": "spins opposed in half of the Mo–Mo pairs at 3.28 Å, none at 3.77 Å and 3/4 at 4.88 Å (0.6 to 1.1 μB on Mo)", "energy_meV_per_magnetic_atom": -10.4}, {"order": "spins opposed in half of the Mo–Mo pairs at 3.28 Å, none at 3.77 Å and 1/4 at 4.88 Å (0.6 to 1.1 μB on Mo)", "energy_meV_per_magnetic_atom": -10.4}, {"order": "spins opposed in all of the Mo–Mo pairs at 3.28 Å, none at 3.77 Å and half at 4.88 Å (0.5 to 1.1 μB on Mo) with other moments on Mo", "energy_meV_per_magnetic_atom": -0.3}, {"order": "spins opposed in all of the Mo–Mo pairs at 3.28 Å, none at 3.77 Å and half at 4.88 Å (0.5 to 1.1 μB on Mo)", "energy_meV_per_magnetic_atom": 0}, {"order": "spins opposed in none of the Mo–Mo pairs at 3.28 Å, all at 3.77 Å and half at 4.88 Å", "energy_meV_per_magnetic_atom": 167}]}, "structure": {"cell": {"a": 3.274, "b": 3.778, "c": 8.376}, "sites": [["Mo", "2a", 0, 0, 0], ["O", "2d", 0.5, 0, 0.5], ["F", "4j", 0.5, 0, 0.1511]], "relaxed_in": "r²SCAN+U+rVV10 (U = 2.7 eV on Mo)", "starting_structure": "a calculated one from the Open Quantum Materials Database"}, "ground_state": {"method": "r²SCAN+U+rVV10", "program": "dft", "energy_above_hull_meV_per_atom": 86}, "notes_on_the_results": {"notes": ["By their coarse meshes of k-points, the list's energies can be several meV off.", "The crystal's relaxation began in space group C2/m with 8 atoms in the primitive cell, and ended within 0.03 Å of the higher symmetry of space group Immm.", "Another structure of this formula, one from our own calculations in space group Pbam, lies 7 meV per atom below the crystal.", "The magnetic order is undecided, since the states that were compared may fill their orbitals differently. The values are for the one that ends lowest. Spins are parallel out to 3.78 Å, and opposed in all of the Mo–Mo pairs at 4.88 Å and in none at 5.00 Å. The spins form alternating (001) layers, 4.2 Å apart. The pairs that O bridges at over 140° are Mo–O–Mo at 3.78 Å (180°), all parallel.", "This is the lowest state found from 17 collinear starts. The list's distances and energies, per Mo, are from rougher runs with fewer k-points, on the structure relaxed from parallel spins. Some spins of a parallel start turned over by themselves, so there is no relaxed parallel state to compare with. The list leaves out further states, from +172 up.", "The electrons with a U may settle in several states, and this is the lowest that a search found in this cell. A run that starts from free atoms' orbitals, with high parallel spins, ends instead in another metallic state. That lies 26 meV per atom above the lowest state that a search of the orbitals finds, with both on a starting guess that a learned potential had relaxed and DFT hadn't. A second search, in the final magnetic order, lowered the energy by 50 meV per atom, so the magnetic orders were ranked with other orbitals, and the ranking is in doubt.", "A U works against bonds between atoms of Mo or W, and favours moments in their place. In our tests the U stretched the Mo–Mo pairs of four halides 0.6 to 0.7 Å beyond their measured lengths, which r²SCAN alone missed by 0.2 to 0.3. It stretched two other crystals' by 0.2, and left several as they were. In this crystal, atoms of Mo or W have moments, and their polyhedra share edges or faces. Not all such neighbours really bond. But if these do, their moments, their couplings and the gap may be false, and a form with shorter bonds may be more stable. An oxide may also seem much more stable than it is: of 36 with such moments, the U lowered the energy above the hull in 28, and by over 100 meV per atom in 11.", "The crystal comes out as a metal with its U, which suits insulators: a U favours moments, and an order of charges or orbitals that would open a gap can be missed."]}}